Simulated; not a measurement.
{"formula": "HgP2", "space_group": "P4_32_12", "property": "point defect", "of": {"defect": "O on P's site", "site": ["P", "8b", 0.0181, 0.0192, 0.6257]}, "method": {"name": "HSE06 supercell at one k-point, with the atoms held where r²SCAN left them after a search in PBEsol, and corrected for its size", "program": "VASP 6.6.1, with our DFT code for the band gap and the permittivities, and pydefect 0.10.1 for the correction"}, "notes": ["Charges from +1 to −1 were calculated, in a supercell of 96 atoms whose images lie 10.6 Å apart. There, at one mean-value k-point, away from Γ, VASP relaxed twelve defect structures with PBEsol, and then, with r²SCAN, the best at each charge that the defect held. A relaxation stops, often at its first step in the second functional, once it is predicted to gain under 4 meV more in the first or 8 meV in the second, and that gain is counted. One that runs out of steps may have up to 50 meV left. The size correction (after Kumagai and Oba) uses a static permittivity of 15.4 to 15.8 by axis. Of two sites it is on the one that is lowest at a charge of +1, by 0.43 eV in PBEsol. Its other charges were started only there, and on another site its levels may differ.", "VASP then ran HSE06 on three of the defect's structures and on the perfect cell, with the atoms held. Those are the states that were stable in r²SCAN or might become so, and the hybrid hasn't tested any other charge. The valence-band top is the perfect cell's highest level, moved by r²SCAN's step from its k-point to the true top, and the gap of 1.8 eV is HSE06's by our DFT code. These values leave out spin–orbit coupling, which hardly changes the ground state's gap.", "Only the nearest neighbours are listed, so longer bonds may be left out.", "The remaining notes are on the crystal's structure and ground state.", "The gap in r²SCAN is typically 20 to 30% too narrow, by our tests."], "caution": "Some of these results are doubtful; see the notes after them.", "structure": {"cell": {"a": 5.291, "c": 19.747}, "sites": [["Hg", "8b", 0.1294, 0.3486, 0.2047], ["P", "8b", 0.0181, 0.0192, 0.6257], ["P", "8b", 0.1892, 0.708, 0.4343]], "relaxed_in": "r²SCAN", "starting_structure": "a guess, made by putting other elements into another crystal's structure, and relaxing or resizing it with learned potentials"}, "values": {"host_band_gap_eV": 1.82, "stable_charges": [1, -1], "further_charges_may_be_stable": true, "transition_levels": [{"charges": "+1/-1", "above_valence_band_eV": 1.06, "below_conduction_band_eV": 0.76}]}, "ground_state": {"method": "r²SCAN", "program": "our DFT code", "energy_above_hull_meV_per_atom": 0, "magnetic_order": "none"}, "notes_on_the_results": {"notes": ["As the Fermi level rises through the gap, the defect's charge goes from +1 to −1. (+1/−1) lies 1.06 eV above the valence-band top and 0.76 eV below the conduction-band bottom. It takes more than one electron at once, but there the charge 0 lies 0.09 eV higher, so near that a negative U isn't shown.", "Counting from the valence-band top, the study from r²SCAN's energies, in the same gap, has (+1/0) at 0.93 eV; (0/−1) at 0.94 eV.", "At a charge of +1, it has 2 P at 1.68 to 1.72 Å, where P had 2 P at 2.17 to 2.21 Å and 2 Hg at 2.61 Å (of which 2 Hg are now 3.33 to 3.43 Å away), and lies 0.5 Å off the site. At a charge of −1, it has 1 P at 1.55 Å and 2 Hg at 2.66 to 2.72 Å, where P had 2 P at 2.17 to 2.21 Å and 2 Hg at 2.61 Å (of which 1 P is now 2.99 Å away), and lies 0.9 Å off the site.", "Another form of this crystal is 3 meV per atom lower, so this one may be unstable to a distortion that this supercell can't hold."], "on_the_method": {"known_error": "Twenty donors' levels were 0.13 eV from measured ones on average, but the eight deeper than 0.1 eV were 0.3 off and the worst 1.2."}}, "run_times": {"this_property": ["Our DFT code, r²SCAN single point (24 atoms, 18 k-points): 10 s on 4 vCPUs (AMD EPYC).", "Our DFT code, HSE06 single point with band energies (24 atoms, 36 k-points, bands at 2 k-points): 2.8 min on 32 vCPUs (Intel Xeon).", "Our DFT code, r²SCAN single point with band energies (24 atoms, 36 k-points, bands at 4 k-points): 19 s on 4 vCPUs (AMD EPYC).", "Our DFT code, r²SCAN DFPT Γ-point phonons, permittivity and Born charges with their ground state (24 atoms, 50 k-points, further k-points of its own for the field's response): 3.1 min on 16 vCPUs (AMD EPYC).", "pydefect, finite-size charge corrections, 13 runs: 2 to 4 s each on 4 vCPUs, summing to 34 s.", "Its runs, timed or not, include those on the perfect crystal, and the semilocal search for the defect's structures."]}}